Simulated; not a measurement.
{"formula": "SrCa3La2Sb2O12", "space_group": "P1", "property": "a calculation that gave no result", "of": {"calculation": "band gap's change with temperature"}, "method": {"name": "the non-adiabatic theory of Allen, Heine and Cardona, with r²SCAN's electrons and harmonic phonons from displaced atoms in a supercell", "program": "VASP 6.6.1, and our DFT code for the ground state and the response to a field"}, "notes": ["The remaining notes are on the crystal's structure and ground state.", "The gap in r²SCAN is typically 20 to 30% too narrow, by our tests."], "structure": {"cell": {"a": 5.719, "b": 5.911, "c": 8.215, "alpha": 90.05, "beta": 90.09, "gamma": 90.08}, "sites": [["Sr", "1a", 0.0003, -0.0008, 0.0018], ["Ca", "1a", 0.4883, 0.9548, 0.7495], ["Ca", "1a", 0.5005, 0.4031, 0.5016], ["Ca", "1a", 0.9864, 0.4476, 0.2534], ["La", "1a", 0.4722, 0.5019, -0.0004], ["La", "1a", 0.9754, 0.8988, 0.4981], ["Sb", "1a", 0.4854, 0.9536, 0.2541], ["Sb", "1a", 0.9897, 0.4506, 0.7476], ["O", "1a", 0.1005, 0.4926, 0.5199], ["O", "1a", 0.1749, 0.7249, 0.8073], ["O", "1a", 0.2042, 0.7662, 0.2124], ["O", "1a", 0.2703, 0.2682, 0.8039], ["O", "1a", 0.314, 0.2365, 0.1923], ["O", "1a", 0.3811, 1.0058, 0.4827], ["O", "1a", 0.5756, 0.9071, 0.0221], ["O", "1a", 0.6663, 0.6747, 0.3161], ["O", "1a", 0.7103, 0.6369, 0.6944], ["O", "1a", 0.7704, 0.1334, 0.3021], ["O", "1a", 0.8131, 0.1709, 0.6892], ["O", "1a", 0.8798, 0.4209, 0.9792]], "relaxed_in": "r²SCAN", "starting_structure": "a calculated one from the Materials Project"}, "ground_state": {"method": "r²SCAN", "program": "our DFT code", "energy_above_hull_meV_per_atom": 0, "magnetic_order": "none"}, "notes_on_the_results": {"notes": ["In VASP's runs for the vibrations, its electrons didn't reach self-consistency within our tolerance and number of steps."]}, "run_times": {"this_calculation": ["Our DFT code, r²SCAN single point (20 atoms, 36 k-points): 23 s on 4 vCPUs (AMD EPYC).", "Our DFT code, r²SCAN single point, 7 runs (20 atoms, 150 k-points): 17 to 23 s each on 16 vCPUs (AMD EPYC), summing to 2.3 min.", "Our DFT code, r²SCAN DFPT permittivity and Born charges with their ground state (20 atoms, 36 k-points, further k-points of its own for the field's response): 33 s on 16 vCPUs (AMD EPYC).", "The learned potential PET-MAD, relaxation, and quasi-harmonic phonons in supercells (20-atom unit cell): 5.5 min on 16 vCPUs (AMD EPYC).", "Our DFT code, r²SCAN single point with band energies, 7 runs (20 atoms, 36 k-points, bands at 38 k-points): 11 to 14 s each on 16 vCPUs (AMD EPYC), summing to 89 s.", "The learned potential PET-OMat, relaxation, and quasi-harmonic phonons in supercells (20-atom unit cell): 2.7 min on 16 vCPUs (AMD EPYC)."]}}